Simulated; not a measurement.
{"formula": "Li2CaGeO4", "space_group": "I-42m", "property": "point defect", "of": {"defect": "Al on Ge's site"}, "method": {"name": "HSE06 supercell at one k-point, with the atoms held where r²SCAN left them after a search in PBEsol, and corrected for its size", "program": "VASP 6.6.1, with our DFT code for the band gap and the permittivities, and pydefect 0.10.1 for the correction", "known_error": "Only two deep acceptors' levels were checked, which were 0.06 and 0.13 eV deeper than measured; it binds localised holes less deeply than our study in r²SCAN, by up to 2 eV in the widest gaps."}, "notes": ["Charges from +3 to −1 were calculated, in a supercell of 64 atoms whose images lie 9.8 Å apart. There, at one mean-value k-point, away from Γ, VASP relaxed 16 defect structures with PBEsol, and then, with r²SCAN, the best at each charge that the defect held. A relaxation stops, often at its first step in the second functional, once it is predicted to gain under 4 meV more in the first or 8 meV in the second, and that gain is counted. One that runs out of steps may have up to 50 meV left. The size correction (after Kumagai and Oba) uses a static permittivity of 8.2 to 12.1 by axis.", "This Al has no valence electron left to give once the defect's charge is −1, so at +1 the further holes are on the host's atoms. Only the nearest neighbours are listed, so longer bonds may be left out.", "The remaining notes are on the crystal's structure and ground state.", "The gap in r²SCAN is typically 20 to 30% too narrow, by our tests."], "caution": "Some of these results are doubtful; see the notes after them.", "values": {"host_band_gap_eV": 6.17, "stable_charges": [1, 0, -1], "transition_levels": [{"charges": "+1/0", "above_valence_band_eV": 1.09, "below_conduction_band_eV": 5.09}, {"charges": "0/-1", "above_valence_band_eV": 1.15, "below_conduction_band_eV": 5.03}]}, "structure": {"cell": {"a": 5.124, "c": 6.583}, "sites": [["Li", "4d", 0, 0.5, 0.25], ["Ca", "2a", 0, 0, 0], ["Ge", "2b", 0, 0, 0.5], ["O", "8i", 0.2019, 0.2019, 0.3508]], "relaxed_in": "r²SCAN", "starting_structure": "a measured one from the Crystallography Open Database"}, "ground_state": {"method": "r²SCAN", "program": "our DFT code", "energy_above_hull_meV_per_atom": 0, "magnetic_order": "none"}, "notes_on_the_results": {"notes": ["VASP then ran HSE06 on three of the defect's structures and on the perfect cell, with the atoms held. Those are the states that were stable in r²SCAN or might become so, and the hybrid hasn't tested any other charge. The valence-band top is the perfect cell's highest level, moved by r²SCAN's step from its k-point to the true top, and the gap of 6.2 eV is HSE06's by our DFT code.", "As the Fermi level rises through the gap, the defect's charge goes from +1 to 0, then −1. (+1/0) lies 1.09 eV above the valence-band top and 5.09 eV below the conduction-band bottom. (0/−1) lies 1.15 eV above the valence-band top and 5.03 eV below the conduction-band bottom.", "Counting from the valence-band top, the study from r²SCAN's energies, in the same gap, has (+1/0) unsettled at 0.16 eV; (0/−1) at 1.81 eV. That study's energy at a charge of 0 isn't plain r²SCAN's, whose self-interaction tends to spread a carrier. The trapped hole's energy is taken from its orbital, as calculated in the same structure without that carrier.", "At a charge of −1, it has 4 O at 1.77 Å, where Ge had 4 O at 1.76 Å. At a charge of 0, with one unpaired electron and 90% of the atoms' spin on two O, it has 4 O at 1.73 to 1.78 Å, where Ge had 4 O at 1.76 Å. At a charge of +1, it has 4 O at 1.69 to 1.81 Å, where Ge had 4 O at 1.76 Å, and lies 0.3 Å off the site, and 2 O atoms have moved 0.7 Å off their sites, and two O have formed a bond of 1.55 Å.", "With self-interaction taken out, the study in r²SCAN traps a hole 1.81 eV from the valence-band top, at a charge of 0. Methods can differ by half an eV or more on such a carrier, even on one structure.", "The charge 0 is stable by only 0.03 eV, which is within this method's error, so it may not be stable at all. In the study in r²SCAN, the last hole at a charge of +1 is bound hardly more deeply, if at all, than one that traps itself in the perfect crystal, which gains 0.67 eV with its self-interaction avoided. So it may belong or pass to the host, and that charge may not be stable. HSE06 often makes so wide a gap too narrow, by a few tenths of an eV or, in the widest, by over 2 eV, so levels may lie further from one edge or both than is given, and one just inside the true gap may be missed."]}, "run_times": {"this_property": ["Our DFT code, r²SCAN single point (8 atoms, 5×5×5 k-mesh): 5 s on 4 vCPUs (AMD EPYC).", "Our DFT code, HSE06 single point with band energies (8 atoms, 75 k-points, bands at 3 k-points): 18 s on 16 vCPUs (AMD EPYC).", "Our DFT code, r²SCAN single point with band energies (8 atoms, 6×6×6 k-mesh, bands at 4 k-points): 7 s on 4 vCPUs (AMD EPYC).", "Our DFT code, r²SCAN DFPT Γ-point phonons, permittivity and Born charges with their ground state (8 atoms, 5×5×5 k-mesh, further k-points of its own for the field's response): 22 s on 4 vCPUs (AMD EPYC).", "pydefect, finite-size charge corrections, 22 runs: 2 to 3 s each on 4 vCPUs, summing to 55 s.", "Its runs, timed or not, include those on the perfect crystal, and the semilocal search for the defect's structures."]}}